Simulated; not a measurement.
{"formula": "Mg4TeSe2S", "space_group": "P-4m2", "property": "point defect", "of": {"defect": "Se on S's site"}, "method": {"name": "r²SCAN+rVV10 supercell at one k-point, searched from several starting structures in PBEsol, corrected for its size, and set against HSE06's band edges", "program": "VASP 6.6.1, with our DFT code for the band edges and the permittivity, and pydefect 0.10.1 for the correction"}, "notes": ["Charges from +2 to −2 were calculated, in a supercell of 48 atoms whose images lie 9.5 Å apart. There, at one mean-value k-point, away from Γ, VASP relaxed 14 defect structures with PBEsol, and then, with r²SCAN+rVV10, the best at each charge that the defect held. A relaxation stops, often at its first step in the second functional, once it is predicted to gain under 4 meV more in the first or 8 meV in the second, and that gain is counted. One that runs out of steps may have up to 50 meV left. The size correction (after Kumagai and Oba) uses a static permittivity of 6.8 to 6.9 by axis.", "An electron that might trap itself beside it wasn't sought. Only the nearest neighbours are listed, so longer bonds may be left out. HSE06 often makes so wide a gap too narrow, by a few tenths of an eV or, in the widest, by over 2 eV, so levels may lie further from one edge or both than is given, and one just inside the true gap may be missed. The edges' error also passes into the formation energies of charged states, and of those with a shallow or localised carrier.", "The remaining notes are on the crystal's structure and ground state.", "The gap in r²SCAN+rVV10 is typically 20 to 30% too narrow, by our tests."], "caution": "Some of these results are doubtful; see the notes after them.", "values": {"host_band_gap_eV": 2.86, "stable_charges": [0], "transition_levels": [], "formation_energy_with_fermi_level_at_valence_band_top_eV": {"0": -0.16}, "formation_energy_with_fermi_level_in_mid_gap_eV": -0.16, "growth_for_these_energies": {"favours_the_defect": "most", "chemical_potentials_from_elements_at_0_K_eV": {"Se": -0.98, "S": -1.43}, "in_equilibrium_with": ["the phases into which the crystal would decompose, in its place", "solid MgS from the Materials Project", "solid MgSe from the Materials Project"]}}, "structure": {"cell": {"a": 4.259, "c": 11.794}, "sites": [["Mg", "2g", 0, 0.5, 0.1467], ["Mg", "2g", 0, 0.5, 0.6077], ["Te", "1a", 0, 0, 0], ["Se", "2f", 0.5, 0.5, 0.2702], ["S", "1d", 0, 0, 0.5]], "relaxed_in": "r²SCAN+rVV10", "starting_structure": "a calculated one, made by putting other elements into a structure from the Materials Project or the Crystallography Open Database and relaxing it with the learned potential PET-OMat"}, "ground_state": {"method": "r²SCAN+rVV10", "program": "our DFT code", "energy_above_hull_meV_per_atom": 48, "magnetic_order": "none"}, "notes_on_the_results": {"notes": ["Its formation energy is below zero at every Fermi level, so either the crystal takes up this defect in bulk, or a competing phase that would limit it isn't listed.", "Aligned by the mean electrostatic potential, HSE06's valence-band top lies 0.30 eV below r²SCAN+rVV10's, and its conduction-band bottom 0.03 eV above r²SCAN+rVV10's, whose gap is 2.53 eV with the supercell's settings. These values leave out spin–orbit coupling, which narrows the ground state's gap by 0.05 eV. Unless it is said below, a deep level stays put while those edges move, so its depth changes by that edge's shift.", "The defect is neutral at every Fermi level, with no level in the gap.", "At a charge of 0, it has 4 Mg at 2.58 Å, where S had 4 Mg at 2.48 Å.", "These energies put the crystal 48 meV per atom above its competing phases of other formulas, so it is taken as level with them, which narrows the chemical potentials' range or fixes them.", "With the Fermi level at the valence-band top, the formation energy is 2.50 eV at a charge of +2. By these runs that charge is never stable, and in a larger cell the defect may not keep it."], "on_the_method": {"known_error": "This sort of defect wasn't checked systematically, but donors' levels deeper than 0.1 eV were 0.4 eV from measured ones on average, and anion vacancies' 0.6 eV; formation energies were 0.5 eV off for Schottky and Frenkel pairs, nearly all in halides, and a like calculation of neutral oxygen vacancies was 0.8 eV off."}}, "run_times": {"this_property": ["Our DFT code, r²SCAN single point, 2 runs (8 atoms): 8 s (50 k-points) and 14 s (196 k-points) on 4 vCPUs (AMD EPYC).", "Our DFT code, r²SCAN single point with band energies, 2 runs (8 atoms, 50 k-points): 8 s (bands at 11 k-points) and 14 s (bands at 41 k-points) on 4 vCPUs (AMD EPYC).", "Our DFT code, HSE06 single point with band energies (8 atoms, 50 k-points, bands at 3 k-points): 52 s on 16 vCPUs (AMD EPYC).", "Our DFT code, r²SCAN single point with band energies (8 atoms, 147 k-points, bands at 4 k-points): 11 s on 4 vCPUs (AMD EPYC).", "Our DFT code, r²SCAN DFPT Γ-point phonons, permittivity and Born charges with their ground state (8 atoms, 100 k-points, further k-points of its own for the field's response): 35 s on 16 vCPUs (AMD EPYC).", "pydefect, finite-size charge corrections, 13 runs: 2 to 3 s each on 4 vCPUs (AMD EPYC), summing to 32 s.", "Its runs, timed or not, include those on the perfect crystal, and any on an element, but not those behind its hull of competing phases."]}}